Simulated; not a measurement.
{"formula": "AlSe", "space_group": "C2/m", "property": "refractive index and optical absorption", "method": {"name": "r²SCAN+rVV10 by independent particles, moved to HSE06's gap, without excitons, local fields, phonons or spin–orbit coupling", "program": "dft", "known_error": "In our tests on 54 crystals with direct gaps over 1.2 eV, it missed the refractive index measured below the gap by 3% on average, while Abbe numbers were about a quarter too high, and absorption near the edge was often only half the measured."}, "notes": ["Local fields would lower the index and the absorption most for light polarised perpendicular to its layers. In our tests on four layered semiconductors, that index less the one within the layers was 0.2 to 0.6 too high, so a large birefringence may be half the real one, and a small one many times too small or of the wrong sign.", "The onsets share the error of HSE06's gap. In our tests on 150 semiconductors to which it gave 1 to 4 eV, HSE06 missed the measured gap by 0.3 eV on average, and was up to about 1 eV too narrow in ionic ones.", "Coordinates of k are in the reciprocal axes of the conventional cell.", "The remaining notes are on the crystal's structure and ground state.", "The gap in r²SCAN+rVV10 is typically 20 to 30% too narrow, by our tests."], "caution": "Some of these results are doubtful; see the notes after them.", "structure": {"cell": {"a": 10.19, "b": 3.758, "c": 5.689, "beta": 105.99}, "sites": [["Al", "4i", 0.1154, 0, 0.4487], ["Se", "4i", 0.33, 0, 0.7854]], "relaxed_in": "r²SCAN+rVV10", "starting_structure": "a calculated one from the Alexandria database"}, "values": {"refractive_index_at_long_wavelengths": 2.41, "electronic_permittivity": 5.8, "refractive_index_at_589_nm": 2.56, "refractive_index_at_589_nm_by_polarisation": {"nearly perpendicular to the ab plane": 2.47, "along b": 2.59, "at 3° from a": 2.62}, "birefringence_at_long_wavelengths": 0.107, "birefringence_at_589_nm": 0.146, "abbe_number": null, "onset_of_direct_absorption_at_1_per_μm_eV": 3.3, "onset_above_band_gap_eV": 1.33, "onset_of_direct_absorption_at_10_per_μm_eV": 3.59, "direct_absorption_at_589_nm_per_μm": 0, "efficiency_of_an_ideal_solar_cell_0.5_μm_thick_by_direct_absorption_percent": 1.5}, "ground_state": {"method": "r²SCAN+rVV10", "program": "dft", "energy_above_hull_meV_per_atom": 71, "magnetic_order": "none"}, "notes_on_the_results": {"notes": ["Every transition is moved up by 0.34 eV, which makes the least direct gap 2.84 eV, as in HSE06. The band gap in HSE06 is 1.98 eV, and without phonons nothing is absorbed between the two.", "The transition across r²SCAN+rVV10's least direct gap, at the zone-boundary point k = (1, 0, 0), is forbidden or nearly so: its Kane energy 2|p|²/m is under 0.01 eV. The first transition at that point whose mean Kane energy is 1 eV or more lies 0.96 eV higher.", "Direct absorption that is under 1 per μm, but can still matter in a thick piece, begins at the least direct gap of 2.84 eV.", "Some polarisation reaches 1 per μm at 3.22 eV, and at 3.35 eV all of them do, a spread of 0.13 eV. The first polarisation lies at 22° from a and the last along b, 90° apart.", "Up to 10 eV, the mean ε₂, smoothed by 0.1 eV, has a peak of 12 at 5.3 eV.", "The mean index rises by 0.1277 from 656 to 486 nm, for an Abbe number of 12.2, which doesn't count, since with phonons the crystal would absorb some of that light across its indirect gap.", "Sunlight (AM1.5G) offers 15.1 mA/cm² above the band gap of 1.98 eV, of which a film 500 nm thick on a mirror, with no reflection at its front, absorbs 1.0 by direct transitions. With only the radiative loss of a perfect absorber with that gap, a film's efficiency would be 1.5%. With so indirect a gap a real film also absorbs with a phonon's help, as silicon does, and could be far more efficient.", "The remaining notes are on the crystal's structure and ground state.", "The crystal's relaxation moved far from the starting structure.", "Another structure of this formula, one built by analogy with a form of GaSe, in space group R3m, lies 59 meV per atom below the crystal."]}, "run_times": {"this_property": ["HSE06 single point with band energies (4 atoms, 100 k-points, bands at 3 k-points): 8 s on 16 vCPUs (AMD EPYC).", "r²SCAN+rVV10 single point with independent-particle optics (4 atoms, 192 k-points, 39 bands, k·p interpolation between the k-points): 26 s on 4 vCPUs (AMD EPYC).", "r²SCAN+rVV10 single point with independent-particle optics (4 atoms, 192 k-points, 1 k-point for the optics, 9 empty bands): 13 s on 4 vCPUs (AMD EPYC).", "Together these used 4.7 vCPU-minutes."]}}